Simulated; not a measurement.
{"formula": "Th3Co3Sb4", "space_group": "I-43d", "property": "relaxed structure and formation energy", "method": {"name": "r²SCAN", "program": "our DFT code", "known_error": "On magnetic metals in our tests, it missed measured formation enthalpies by 0.08 eV per atom and volumes by 2% on average. Its competing phases and elements may have used any of our builds. Put on one zero, their energies agreed within 0.13 meV per atom in nine of ten, but about one magnetic run in fifty ended in another state."}, "notes": ["A learned potential took the relaxation's first steps, and DFT finished it. No distortion of lower symmetry was looked for, except any that an order of spins or orbitals brings, so the crystal may be unstable against one.", "The values with spin–orbit coupling rest on a further run, with no atom moved and the spins started along c. All the others leave it out. In our tests on ThN and ThTe, the coupling raised the formation energy by 0.01 eV per atom in our DFT code, but by 0.06 and 0.03 in VASP.", "The hull is built from a list of measured and predicted phases of these elements, in the same method. Most of those were relaxed by a learned potential and then loosely by DFT, which in a few left the potential's cell as it was.", "In our tests the cohesive energies of 22 transition metals missed by 0.4 eV per atom on average, and a compound carries its elements' errors in proportion.", "In our tests the cohesive energies of Th to Cm missed by up to 1 eV per atom.", "The states at the Fermi level are averaged over about 0.1 eV.", "Our list of phases has no other structure of this formula, so none was compared.", "r²SCAN puts the magnetic metals Cr, Fe and Co too low in energy beside many of their compounds, so one that has been made can seem unstable, most of all where that element is among its competing phases. In our tests, the formation energies of CoSb, Co₂P, Zr₂Co, HfCo₂, FeGe, FeSi and Cr₃Si lay about 0.1 to 0.2 eV per atom above measured ones, but those of Pt's alloys with Cr or Fe (CrPt₃, FePt, FePt₃ and Fe₃Pt) lay about as far below.", "Thorium has no stable isotope, so this crystal is radioactive.", "r²SCAN can give a metal moments that are too large, or that the real one lacks, and can choose the wrong order."], "structure": {"cell": {"a": 9.637}, "sites": [["Th", "12a", 0.375, 0, 0.25], ["Co", "12b", 0.875, 0, 0.25], ["Sb", "16c", 0.0768, 0.0768, 0.0768]], "relaxed_in": "r²SCAN", "before_relaxation": {"source": "a measured one from the Crystallography Open Database", "space_group": "I-43d", "cell": {"a": 9.572}, "sites": [["Th", "12a", 0.375, 0, 0.25], ["Co", "12b", 0.875, 0, 0.25], ["Sb", "16c", 0.079, 0.079, 0.079]]}}, "values": {"formation_energy_eV_per_atom": -0.712, "energy_above_hull_meV_per_atom": 67, "cohesive_energy_eV_per_atom": 4.93, "band_gap_eV": 0.0, "states_at_fermi_level_per_eV_per_atom": 0.85, "unenhanced_sommerfeld_coefficient_mJ_per_K2_per_mol_of_atoms": 2.0, "density_g_per_cm3": 10.09, "volume_Å3_per_atom": 22.37, "magnetic_order": "ferromagnetic", "kind_of_order_is_decided_in_this_method": true, "net_moment_μB_per_formula_unit": 3.0, "formation_energy_with_spin_orbit_eV_per_atom": -0.713, "band_gap_with_spin_orbit_eV": 0.0, "states_at_fermi_level_with_spin_orbit_per_eV_per_atom": 0.85, "dimensions_of_bonding": 3, "is_polar": false, "nearest_neighbours_Å": {"Co–Sb": 2.67, "Th–Co": 2.95}, "neighbours": {"Th": "4 Co at 2.95 Å and 8 Sb (4 at 3.27 and 4 at 3.40 Å)", "Co": "4 Sb at 2.67 Å and 4 Th at 2.95 Å", "Sb": "3 Co at 2.67 Å and 6 Th (3 at 3.27 and 3 at 3.40 Å)"}, "shortest_distances_of_other_pairs_Å": {"Sb–Sb": 3.65}, "lowest_mixture_of_other_formulas": [{"formula": "Th3Sb4", "space_group": "I-43d", "share_of_atoms": 0.7, "formation_energy_eV_per_atom": -1.112, "structure_is_from": "the Materials Project"}, {"formula": "Co", "share_of_atoms": 0.3}], "energy_above_that_mixture_meV_per_atom": 67}, "measured": ["Measured at an unlisted temperature: a = 9.572 Å (Sportouch and Kanatzidis, Journal of Solid State Chemistry 162, 158, 2001; COD 1526671). The relaxed volume is 2.0% larger. In the measured cell, the relaxed fractional coordinates put every atom within 0.04 Å of its measured place.", "Measured: volume 21.93 Å³/atom (diffraction)."], "notes_on_the_results": {"notes": ["The formation energy is relative to fcc Th, ferromagnetic fcc Co (lower in r²SCAN than its usual form) and rhombohedral Sb.", "The relaxed crystal is itself among the listed phases, one from the Materials Project, and the Materials Project or the COD lists a sample in its space group."]}, "run_times": {"relaxation_and_ground_state": ["Our DFT code, r²SCAN single point, 7 runs (20 atoms): from 20 s (5×5×5 k-mesh, light settings) to 2.4 min (5×5×5 k-mesh, spin-polarised, light settings) on 4 vCPUs, summing to 9.2 min.", "Our DFT code, r²SCAN single point (40 atoms, 54 k-points, spin-polarised, light settings): 2.2 min on 16 vCPUs (AMD EPYC).", "Our DFT code, r²SCAN single point, 2 runs (40 atoms, spin-polarised): 9 s (96 k-points) and 10 s (100 k-points) on one H100 GPU.", "Our DFT code, r²SCAN relaxation, 2 runs (spin-polarised): 77 s (20 atoms, 5×5×5 k-mesh, 5 steps) and 10 min (40 atoms, 48 k-points, 9 steps) on 16 vCPUs (AMD EPYC).", "Our DFT code, r²SCAN relaxation (40 atoms, 54 k-points, spin-polarised, 9 steps): 20 s on one H100 GPU.", "Our DFT code, r²SCAN single point, with its SCF unconverged (20 atoms, 5×5×5 k-mesh, spin-polarised, light settings): 8.6 min on 4 vCPUs (AMD EPYC 9R45).", "Our DFT code, r²SCAN single point, with its SCF unconverged (40 atoms, 64 k-points, spin-polarised, light settings): 21 min on 16 vCPUs (AMD EPYC).", "Our DFT code, r²SCAN single point (20 atoms, 5×5×5 k-mesh, spin-polarised, light settings): 5.1 min on 16 vCPUs (AMD EPYC).", "Our DFT code, r²SCAN single point (40 atoms, 64 k-points, spin-polarised, light settings): 5.9 min on one H100 GPU.", "Our DFT code, r²SCAN single point with band energies, 2 runs (20 atoms, 6×6×6 k-mesh, spin-polarised): 75 s (bands at 11 k-points) and 3.8 min (bands at 29 k-points) on 4 vCPUs.", "Our DFT code, r²SCAN single point with density of states (20 atoms, 4×4×4 k-mesh, 8×8×8 k-mesh for the density of states, spin-polarised): 59 s on 4 vCPUs (AMD EPYC 9R45).", "Our DFT code, r²SCAN+SOC single point with density of states (20 atoms, 4×4×4 k-mesh, 8×8×8 k-mesh for the density of states): 90 min on 4 vCPUs (AMD EPYC).", "Together these used 18 vCPU-hours and 6.6 min of an H100."]}}